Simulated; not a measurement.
{"formula": "FrCo3O6", "space_group": "C2/m", "property": "Bader charges", "method": {"name": "r²SCAN+U (U = 2.3 eV on Co), with Bader's analysis of the density", "program": "our DFT code", "known_error": "In our tests on over 100 crystals, our DFT code's and VASP's mean charges of an element differed by 0.01 e in the median, and by about 0.3 e at most, in perchlorates, where our DFT code's match a calculation with all the electrons."}, "notes": ["Sites are numbered by element in the order of the structure's list, and are given only where an element's atoms differ by 0.05 e or more.", "A Bader charge is not an oxidation state: in a salt it's usually smaller, and in an alloy it also counts how the atoms share the space.", "Our own script averages the atoms' charges, and gives any maximum of the density on a bond between two like atoms of a non-metal or metalloid to those atoms.", "The values leave out spin–orbit coupling.", "The remaining notes are on the crystal's structure and ground state.", "Nearly all the compounds of Fr from which the hull is built are copies of like elements' compounds, so a missing competing phase is likelier than usual.", "In our tests on oxides, the gap in r²SCAN with a U missed measured ones by 0.5 eV on average, and was about as often too wide as too narrow.", "r²SCAN+U can choose the wrong magnetic order, or give one to a crystal that really has none."], "structure": {"cell": {"a": 4.877, "b": 8.432, "c": 7.429, "beta": 104.34}, "sites": [["Fr", "2a", 0, 0, 0], ["Co", "2d", 0, 0.5, 0.5], ["Co", "4h", 0, 0.1667, 0.5], ["O", "4i", 0.2143, 0, 0.6331], ["O", "8j", 0.2176, 0.3311, 0.6322]], "relaxed_in": "r²SCAN+U (U = 2.3 eV on Co)", "starting_structure": "a guess, made by putting other elements into another crystal's structure, with its cell estimated from like compounds, by learned potentials and a fit to DFT's volumes"}, "values": {"mean_charges_e": {"Fr": 0.93, "Co": 1.62, "O": -0.96}, "charges_of_unlike_sites_e": {"Co1": 1.52, "Co2": 1.67}, "mean_basin_volumes_Å3": {"Fr": 43.8, "Co": 6.9, "O": 12.9}}, "ground_state": {"method": "r²SCAN+U", "program": "our DFT code", "energy_above_hull_meV_per_atom": 0, "magnetic_order": "antiferromagnetic"}, "notes_on_the_results": {"notes": ["The basins leave out 4% of the cell, where the density is under 0.001 electrons per bohr³."]}, "run_times": {"this_property": ["Our DFT code, r²SCAN+U single point with Bader charges (20 atoms, 160 k-points, spin-polarised): 51 s on 16 vCPUs (Intel Xeon)."]}}